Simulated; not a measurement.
{"formula": "GdCo3B2", "space_group": "P6/mmm", "property": "shifts of the vibrations at Γ with pressure", "method": {"name": "harmonic modes at Γ, from force constants by displacements in r²SCAN, in cells with 2% less and more volume, with the shape and atoms relaxed, in the same magnetic order", "program": "The DFT code, with our own scripts for the modes and their slopes", "known_error": "In our only test on a metal, Sb, the slope was nearly twice the measured one, while in 14 insulators without moments, half of 62 measured slopes, all under 10 cm⁻¹ per GPa, were met within 0.4."}, "notes": ["A Grüneisen parameter is −d ln ν/d ln V, and a slope is that times the frequency over the bulk modulus, both at zero pressure and 0 K.", "In our tests, two codes' Grüneisen parameters differed by up to 0.15 for lines above 170 cm⁻¹, and mostly by up to 0.4 for those from 90 to 150, and none under 90 was compared. For a line near 90 cm⁻¹ that pressure softens fast, they were −5.9 and −4.4.", "In our tests on 20 non-magnetic metals in r²SCAN, 1.5 times the k-points along each axis changed the highest line's Grüneisen parameter by 3% or less in 18, and by 10 and 14% in the other two.", "The magnetic order lowers the symmetry, and so splits some lines. Their means are given.", "The k-points can move a metal's low modes far: in our tests a denser mesh raised one by half in one metal, and made a large imaginary one real in another.", "The remaining notes are on the crystal's structure and ground state.", "r²SCAN puts the magnetic metals Cr, Fe and Co too low in energy beside many of their compounds, so one that has been made can seem unstable, most of all where that element is among its competing phases.", "A non-collinear magnetic order, of which none was calculated, may be lower.", "r²SCAN can give a metal moments that are too large, or that the real one lacks, and can choose the wrong order."], "caution": "Some of these results are doubtful; see the notes after them.", "values": {"highest_mode_slope_cm-1_per_GPa": 5.8, "highest_mode_gruneisen_parameter": 1.96, "least_gruneisen_parameter_of_modes_from_50_cm-1": 0.65, "modes": [{"frequency_cm-1": 140, "symmetry": "A2u", "allowed_in": "infrared", "gruneisen_parameter": 1.0, "slope_cm-1_per_GPa": 0.7, "kinetic_energy_and_motion": "Gd 56%, Co 39%"}, {"frequency_cm-1": 151, "symmetry": "E1u", "allowed_in": "infrared", "gruneisen_parameter": 2.0, "slope_cm-1_per_GPa": 1.5, "kinetic_energy_and_motion": "Gd 55%, Co 42%"}, {"frequency_cm-1": 192, "symmetry": "B1u", "allowed_in": "neither Raman nor infrared", "gruneisen_parameter": 0.65, "slope_cm-1_per_GPa": 0.6, "kinetic_energy_and_motion": "Co 100%"}, {"frequency_cm-1": 212, "symmetry": "E2u", "allowed_in": "neither Raman nor infrared", "gruneisen_parameter": 2.09, "slope_cm-1_per_GPa": 2.2, "kinetic_energy_and_motion": "Co 100%"}, {"frequency_cm-1": 279, "symmetry": "E1u", "allowed_in": "infrared", "gruneisen_parameter": 1.05, "slope_cm-1_per_GPa": 1.4, "kinetic_energy_and_motion": "Co 90%"}, {"frequency_cm-1": 367, "symmetry": "B2u", "allowed_in": "neither Raman nor infrared", "gruneisen_parameter": 1.74, "slope_cm-1_per_GPa": 3.2, "kinetic_energy_and_motion": "Co 100%"}, {"frequency_cm-1": 425, "symmetry": "E1u", "allowed_in": "infrared", "gruneisen_parameter": 2.05, "slope_cm-1_per_GPa": 4.3, "kinetic_energy_and_motion": "B 81%, Co 18%; stretches Co–B"}, {"frequency_cm-1": 532, "symmetry": "A2u", "allowed_in": "infrared", "gruneisen_parameter": 2.42, "slope_cm-1_per_GPa": 6.4, "kinetic_energy_and_motion": "B 88%; stretches Co–B"}, {"frequency_cm-1": 556, "symmetry": "E2g", "allowed_in": "Raman", "gruneisen_parameter": 1.47, "slope_cm-1_per_GPa": 4.0, "kinetic_energy_and_motion": "B 100%; stretches Co–B"}, {"frequency_cm-1": 594, "symmetry": "B1g", "allowed_in": "neither Raman nor infrared", "gruneisen_parameter": 1.96, "slope_cm-1_per_GPa": 5.8, "kinetic_energy_and_motion": "B 100%; stretches Co–B"}], "bulk_modulus_GPa": 202, "percent_change_of_axes_for_1_percent_of_volume": {"a": 0.32, "c": 0.37}}, "structure": {"cell": {"a": 5.062, "c": 2.936}, "sites": [["Gd", "1a", 0, 0, 0], ["Co", "3g", 0.5, 0, 0.5], ["B", "2c", "1/3", "2/3", 0]], "relaxed_in": "r²SCAN", "starting_structure": "a measured one from the Crystallography Open Database"}, "ground_state": {"method": "r²SCAN", "program": "dft", "energy_above_hull_meV_per_atom": 36, "magnetic_order": "antiferromagnetic", "kind_of_order_is_decided_in_this_method": false}, "notes_on_the_results": {"notes": ["If it's really a metal, free electrons largely hide the infrared lines.", "A separate calculation of its harmonic spectrum, by frozen waves, found no imaginary mode at its own wavevectors.", "The remaining notes are on the crystal's structure and ground state.", "The magnetic order is undecided, since the lowest states are too close to rank with confidence."]}, "run_times": {"this_property": ["r²SCAN relaxation in a fixed cell, 6 runs (12 atoms, 672 k-points, spin-polarised): from 30 s (2 steps) to 54 s (4 steps) on 16 vCPUs (AMD EPYC), summing to 4.0 min.", "r²SCAN finite-difference Γ-point phonons with their ground state, 3 runs (12 atoms, 672 k-points, spin-polarised): 40 to 63 min each on 16 vCPUs (Intel Xeon), summing to 2.6 h.", "Together these used 42 vCPU-hours."]}}